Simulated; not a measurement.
{"fragment": "cyclo[CH2CH2CHCHCH]", "formula": "C5H7", "face": "Ru(10-11)", "about": "Part of a network of reactions for the thermal atomic layer deposition of Ru on itself. The slab was cut from the crystal at rev-vdW-DF2's lattice (a = 2.711, c = 4.276 Å), and is 6.5 Å thick, with its lowest 50% of atoms held. In rev-vdW-DF2 its surface energy is 10% above that of the lowest face that was tried, (0001). In rev-vdW-DF2's tests of this slab with Cl, CO and an adatom, a finer k-mesh than the energies' moved an energy of adsorption by up to 0.02 eV (1.0%), a wider cell (where the site was the same) by 0.008 eV (0.4%), and more held layers by 0.09 eV (4.8%), where the percentages are of those energies' mean size.", "method": "Plane-wave PAW DFT. rev-vdW-DF2 made the structures and vibrations, from starts that learned potentials proposed, and r²SCAN+rVV10, optB88-vdW and RPBE are single points on those structures. optB88-vdW is close kin to rev-vdW-DF2, so their agreement shows little, and RPBE has no dispersion, so it binds large fragments too weakly. A star marks what is adsorbed. Each fragment is alone in its cell on a clean face, where a film that grows is crowded and rough. Energies are electronic, with no zero-point energy unless they say so. The slab is Ru56, with its lowest 28 atoms held, in a cell of 0.93 nm² by 22.5 Å, with a dipole correction. Its k-mesh is 2×2 shifted for structures and 3×3 for energies, which are extrapolated from a Gaussian smearing of 0.2 eV. Each energy had a search for lower electronic states. rev-vdW-DF2's also tested for a magnet, and the other methods have spin only where it found one. Free molecules and solids were relaxed in rev-vdW-DF2 too, in cells and meshes of their own, and each method has one cutoff for them and the slab. Atoms count as bonded within 1.22 times the sum of their covalent radii plus 0.1 Å, and hollows of different stacking aren't told apart. Wavenumbers are with the slab held still, so by the reduced mass the stretch of a bond to one of its atoms is too low, by up to about half where that atom is much the lighter.", "search": "The learned potential PET-MAD relaxed 112 starts, which were made by docking it at random sites. It then tried 96 changes to the lowest. Another learned potential relaxed 144 more starts. DFT relaxed 5 of the proposed structures.", "known_errors": ["Against 9 binding energies of H, O and small molecules on Ru, Rh and Ir, derived from measurements, the mean absolute error was 0.33 eV (29% of the mean size) in rev-vdW-DF2, 0.49 (43%) in r²SCAN+rVV10, 0.33 (29%) in optB88-vdW and 0.29 (25%) in RPBE. In rev-vdW-DF2, all of them were too strong. RPBE's error is mostly that of NH₃ and two alkanes, which it binds too weakly or not at all. In rev-vdW-DF2, 7 differences between them of over 0.2 eV (0.61 on average) were 25% off, and 100% had the right sign. So rev-vdW-DF2 missed our pass mark (0.2 eV and 25%, with differences under 50% off and 85% right in sign). Trends between faces are barely tested. No measured case had a halogen, a precursor or a large ligand, or was on Mo or a compound.", "A random 75 early fragments were searched again, about three times as hard and from another seed. In rev-vdW-DF2 that found a state over 0.1 eV lower (3% of a mean formation energy) in 6 of them, by at most 0.8 eV. The larger ones among them had had about 50 to 65 starts on PET-MAD, where later ones have 112."], "first_starts_that_became_something_else_on_PET-MAD": {"cyclo[CCHCH2CH2CH]* + H*": 4, "cyclo[CCH2CH2CHCH]* + H*": 2}, "formation_energy_eV": {"reaction": "5 CH4(g) → cyclo[CH2CH2CHCHCH]* + 6.5 H2(g)", "rev-vdW-DF2": 3.21, "r²SCAN+rVV10": 3.55, "optB88-vdW": 3.39, "RPBE": 5.24, "range": "2.03 eV, 53% of their mean size (0.34 eV without RPBE)", "signs": "agree"}, "in_rev-vdW-DF2": {"bonded": "C to 2 Ru (×2); C to 1 Ru (×2); H to 1 Ru", "bonds_to_the_slab_Å": {"C1–Ru(s)": [2.19, 2.33], "C3–Ru(s)": [2.15], "C8–Ru(s)": [2.35], "H10–Ru(s)": [1.85], "C11–Ru(s)": [2.18, 2.42]}, "own_bonds_Å": {"C1–C3": 1.45, "C3–C5": 1.52, "C5–C8": 1.54, "C8–H10": 1.2, "C1–C11": 1.49, "C8–C11": 1.51}, "bader_charge_e": -0.37, "bader_charges_e": {"C1": -0.22, "C3": -0.12, "C5": 0.06, "C8": -0.04, "C11": -0.21}, "work_function_eV": {"clean": 5.2, "with_it": 4.16}, "d_band_centre_of_the_bonded_atoms_when_clean_eV": -1.38, "largest_move_of_a_slab_atom_Å": 0.12, "wavenumbers_cm-1": "105 119 192 227 307 352 375 487 648 701 723 792 844 876 890 913 945 958 1005 1026 1107 1143 1166 1185 1222 1259 1302 1414 1570 1982 2594 2755 2902 2972 2996 3055", "poses_and_their_eV_above_it_on_the_structures_mesh": [["C to 2 Ru (×2); C to 1 Ru (×2); H to 1 Ru", 0.0], ["C to 2 Ru (×2); C to 1 Ru", 0.18], ["C to 3 Ru; C to 1 Ru (×2)", 0.21], ["C to 2 Ru (×2); C to 1 Ru (×2); H to 1 Ru", 0.24], ["C to 2 Ru; C to 1 Ru (×2)", 0.25]], "structure_Å": "C1 0.00 0.00 1.63; H2 0.99 -0.52 1.81; C3 -1.21 -0.54 2.24; H4 -1.22 -1.54 2.67; C5 -1.89 0.58 3.01; H6 -1.63 0.49 4.08; H7 -2.99 0.55 2.94; C8 -1.30 1.88 2.45; H9 -1.13 2.69 3.17; H10 -2.16 2.39 1.80; C11 -0.06 1.49 1.67; H12 0.88 2.03 1.94; Ru(s) 1.26 -0.58 -0.24; Ru(s) -1.44 -0.61 0.10; Ru(s) -1.43 2.18 0.12; Ru(s) 1.25 2.16 -0.25"}, "run_times": ["a search for a fragment's poses with the learned potential PET-MAD (68 atoms): 500 s on 16 vCPUs (Intel Xeon).", "relaxations with a learned potential, and not DFT (68 atoms): 25 s on one shared H100.", "rev-vdW-DF2 relaxation of a slab, 6 runs (56 to 68 atoms): 27 to 163 s each on 16 vCPUs (AMD EPYC, Intel Xeon).", "rev-vdW-DF2 single point on a slab, with a search for lower electronic states, 3 runs (56 to 68 atoms): 19 to 218 s each on 16 vCPUs (AMD EPYC).", "r²SCAN+rVV10 single point on a slab, with a search for lower electronic states, 2 runs (56 to 68 atoms): 104 to 134 s each on 16 vCPUs (AMD EPYC).", "optB88-vdW single point on a slab, with a search for lower electronic states, 2 runs (56 to 68 atoms): 45 to 135 s each on 16 vCPUs (AMD EPYC, Intel Xeon).", "RPBE single point on a slab, with a search for lower electronic states, 2 runs (56 to 68 atoms): 29 to 65 s each on 16 vCPUs (AMD EPYC, Intel Xeon).", "rev-vdW-DF2 force constants of an adsorbate by finite differences in the DFT code, 2 runs (68 atoms): 538 to 1,234 s each on 16 vCPUs (Intel Xeon)."]}